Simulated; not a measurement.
{"formula": "CsFeBP2O8(OH)", "space_group": "P2_1/c", "property": "effective masses", "method": {"name": "r²SCAN+U without spin–orbit coupling or phonons, as the bare bands' conductivity masses, averaged over each edge's carriers at 300 K", "program": "The DFT code and BoltzTraP2 26.3.1"}, "notes": ["A carrier's mass is the harmonic mean over directions.", "The distance to the next band is the least at one k-point, among the states within 0.1 eV of the edge.", "The moments are held in their order, which a real crystal may have lost at 300 K. Another order, even of nearly the same energy, can halve or double a heavy mass.", "Values are capped at 50 mₑ. A heavier mass is only rough, and the interpolation's noise can make it far too light.", "These masses can depend strongly on the U, and with the same U two codes differed by a quarter in one of our tests. Real carriers in such a crystal may hop as small polarons, which are left out.", "Coordinates of k are in the reciprocal axes of the conventional cell.", "The remaining notes are on the crystal's structure and ground state.", "In our tests on oxides, the gap in r²SCAN with a U missed measured ones by 0.5 eV on average, and was about as often too wide as too narrow.", "r²SCAN+U can choose the wrong magnetic order, or give one to a crystal that really has none."], "caution": "Some of these results are doubtful; see the notes after them.", "values": {"electron_mass_mₑ": "over 50", "electron_masses_by_direction_mₑ": {"along a": "over 50", "along b": "over 50", "normal to the ab plane": "over 50"}, "electron_density_of_states_mass_mₑ": 28, "effective_density_of_conduction_states_at_300_K_per_cm3": 3.6e+21, "conduction_bottom_at": "zone-boundary point k = (0, 0, 0.5)", "distance_to_the_next_conduction_band_of_its_spin_eV": 0.01, "hole_mass_mₑ": 10, "hole_masses_by_direction_mₑ": {"at 7° from [101]": 5.6, "along b": 11, "at 9° from [10−1]": 34}, "hole_density_of_states_mass_mₑ": 10, "effective_density_of_valence_states_at_300_K_per_cm3": 8.3e+20, "valence_top_at": "zone-boundary point k = (0, 0.5, 0)", "distance_to_the_next_valence_band_of_its_spin_eV": 0.03}, "structure": {"cell": {"a": 9.436, "b": 8.641, "c": 9.825, "beta": 103.13}, "sites": [["Cs", "4e", 0.1938, 0.1108, 0.0559], ["Fe", "4e", 0.204, 0.6562, 0.9307], ["H", "4e", 0.4043, 0.0646, 0.511], ["B", "4e", 0.3409, 0.0433, 0.6974], ["P", "4e", 0.0746, 0.569, 0.203], ["P", "4e", 0.4185, 0.7321, 0.7174], ["O", "4e", 0.0717, 0.5099, 0.8105], ["O", "4e", 0.0843, 0.6641, 0.0748], ["O", "4e", 0.1012, 0.665, 0.3374], ["O", "4e", 0.1964, 0.0592, 0.7263], ["O", "4e", 0.3183, 0.0378, 0.543], ["O", "4e", 0.3445, 0.6317, 0.8077], ["O", "4e", 0.3543, 0.7154, 0.5621], ["O", "4e", 0.4177, 0.1849, 0.7528], ["O", "4e", 0.4211, 0.5945, 0.263]], "relaxed_in": "r²SCAN+U (U = 2.5 eV on Fe)", "starting_structure": "a measured one from the Crystallography Open Database"}, "ground_state": {"method": "r²SCAN+U", "program": "dft", "energy_above_hull_meV_per_atom": 0, "magnetic_order": "antiferromagnetic"}, "notes_on_the_results": {"notes": ["The conduction band comes within 0.02 eV of its bottom at the zone-boundary point k = (0, 0.5, 0) too.", "Electrons, whose edge lies at the zone-boundary point k = (0, 0, 0.5): 200 mₑ along a, 1900 along b and 2000 normal to the ab plane, with a harmonic mean of 500. Their band comes within 0.02 eV of that edge at the zone-boundary point k = (0, 0.5, 0), where the gap counts as direct. Their density-of-states mass, with all bands and valleys, is 27.6 mₑ. At the edge's own wavevector, the next band of its spin lies 0.03 eV higher. Among the states within 0.1 eV of the edge, that vertical distance falls to about 0.01 eV."], "on_the_method": {"known_error": "We have no test on magnets or on bands as narrow as its electrons' and holes', whose masses depend strongly on the functional and the U, and whose real carriers often hop as small polarons."}}, "run_times": {"this_property": ["r²SCAN+U single point with band energies, 9 runs (60 atoms, 60 k-points, spin-polarised): from 65 s (bands at 8 k-points) to 4.2 min (bands at 160 k-points) on 16 vCPUs (AMD EPYC), summing to 25 min.", "BoltzTraP2, band interpolation and Boltzmann transport (60 atoms, 32 bands, 309 irreducible k-points): 7 s on 4 vCPUs (AMD EPYC).", "Together these used 6.5 vCPU-hours."]}}